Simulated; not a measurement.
{"formula": "CsNb(PO4)2", "space_group": "C2/m", "property": "shifts of the vibrations at Γ with pressure", "method": {"name": "harmonic modes at Γ, from force constants by perturbation theory in r²SCAN, in cells with 2% less and more volume, with the shape and atoms relaxed", "program": "The DFT code, with our own scripts for the modes and their slopes", "known_error": "In our tests on 14 insulators without moments, half of 62 measured slopes, all under 10 cm⁻¹ per GPa, were met within 0.4, and nine in ten within 1.1."}, "notes": ["A Grüneisen parameter is −d ln ν/d ln V, and a slope is that times the frequency over the bulk modulus, both at zero pressure and 0 K.", "Under 50 cm⁻¹ neither a Grüneisen parameter nor a slope counts as a value, since a small error in the forces can change them much.", "In our tests, two codes' Grüneisen parameters differed by up to 0.15 for lines above 170 cm⁻¹, and mostly by up to 0.4 for those from 90 to 150, and none under 90 was compared. For a line near 90 cm⁻¹ that pressure softens fast, they were −5.9 and −4.4.", "Polar modes are taken at their transverse frequencies.", "The cell's angles change too, so the axes' changes needn't add up to the volume's.", "Wavevectors q are in the reciprocal axes of the conventional cell.", "The remaining notes are on the crystal's structure and ground state.", "In a wide-gap oxide of Ti, V, Nb, Ta, Mo or W, the gap in r²SCAN is typically 0 to 15% below the measured edge of absorption, by our tests."], "caution": "Some of these results are doubtful; see the notes after them.", "values": {"highest_mode_slope_cm-1_per_GPa": 6.2, "highest_mode_gruneisen_parameter": 0.12, "least_gruneisen_parameter_of_modes_from_50_cm-1": -1.1, "modes": [{"frequency_cm-1": 36, "symmetry": "Bg", "allowed_in": "Raman", "gruneisen_parameter": null, "slope_cm-1_per_GPa": null, "kinetic_energy_and_motion": "O 100%; turns PO₄ groups"}, {"frequency_cm-1": 50, "symmetry": "Bu", "allowed_in": "infrared", "gruneisen_parameter": null, "slope_cm-1_per_GPa": null, "kinetic_energy_and_motion": "Cs 67%"}, {"frequency_cm-1": 54, "symmetry": "Au", "allowed_in": "infrared", "gruneisen_parameter": 5.0, "slope_cm-1_per_GPa": 11.0, "kinetic_energy_and_motion": "Cs 68%"}, {"frequency_cm-1": 72, "symmetry": "Bu", "allowed_in": "infrared", "gruneisen_parameter": 5.0, "slope_cm-1_per_GPa": 14.6, "kinetic_energy_and_motion": "Cs 68%, O 17%"}, {"frequency_cm-1": 109, "symmetry": "Bg", "allowed_in": "Raman", "gruneisen_parameter": 4.7, "slope_cm-1_per_GPa": 20.8, "kinetic_energy_and_motion": "O 89%; turns PO₄ groups"}, {"frequency_cm-1": 127, "symmetry": "Ag", "allowed_in": "Raman", "gruneisen_parameter": 2.3, "slope_cm-1_per_GPa": 11.8, "kinetic_energy_and_motion": "O 89%; turns PO₄ groups"}, {"frequency_cm-1": 161, "symmetry": "Au", "allowed_in": "infrared", "gruneisen_parameter": -1.1, "slope_cm-1_per_GPa": -7.3, "kinetic_energy_and_motion": "O 97%; turns PO₄ groups"}, {"frequency_cm-1": 162, "symmetry": "Bu", "allowed_in": "infrared", "gruneisen_parameter": -0.2, "slope_cm-1_per_GPa": -1.2, "kinetic_energy_and_motion": "O 92%; turns PO₄ groups"}, {"frequency_cm-1": 220, "symmetry": "Ag", "allowed_in": "Raman", "gruneisen_parameter": 0.4, "slope_cm-1_per_GPa": 3.6, "kinetic_energy_and_motion": "O 79%, P 21%; shifts PO₄ groups"}, {"frequency_cm-1": 225, "symmetry": "Bg", "allowed_in": "Raman", "gruneisen_parameter": 0.98, "slope_cm-1_per_GPa": 9.0, "kinetic_energy_and_motion": "O 90%"}, {"frequency_cm-1": 226, "symmetry": "Au", "allowed_in": "infrared", "gruneisen_parameter": 0.7, "slope_cm-1_per_GPa": 6.4, "kinetic_energy_and_motion": "O 100%; turns PO₄ groups"}, {"frequency_cm-1": 260, "symmetry": "Bu", "allowed_in": "infrared", "gruneisen_parameter": -0.13, "slope_cm-1_per_GPa": -1.4, "kinetic_energy_and_motion": "Nb 56%, O 39%"}, {"frequency_cm-1": 273, "symmetry": "Au", "allowed_in": "infrared", "gruneisen_parameter": 0.14, "slope_cm-1_per_GPa": 1.6, "kinetic_energy_and_motion": "Nb 53%, O 46%"}, {"frequency_cm-1": 321, "symmetry": "Ag", "allowed_in": "Raman", "gruneisen_parameter": 1.06, "slope_cm-1_per_GPa": 13.8, "kinetic_energy_and_motion": "O 71%, P 29%; shifts PO₄ groups"}, {"frequency_cm-1": 377, "symmetry": "Bu", "allowed_in": "infrared", "gruneisen_parameter": 0.22, "slope_cm-1_per_GPa": 3.4, "kinetic_energy_and_motion": "O 98%; bends PO₄ groups"}, {"frequency_cm-1": 381, "symmetry": "Au", "allowed_in": "infrared", "gruneisen_parameter": 0.44, "slope_cm-1_per_GPa": 6.9, "kinetic_energy_and_motion": "O 96%; bends PO₄ groups"}, {"frequency_cm-1": 408, "symmetry": "Bu", "allowed_in": "infrared", "gruneisen_parameter": 0.22, "slope_cm-1_per_GPa": 3.6, "kinetic_energy_and_motion": "Nb 57%, O 35%"}, {"frequency_cm-1": 416, "symmetry": "Ag", "allowed_in": "Raman", "gruneisen_parameter": 0.02, "slope_cm-1_per_GPa": 0.4, "kinetic_energy_and_motion": "O 98%; bends PO₄ groups"}, {"frequency_cm-1": 438, "symmetry": "Bg", "allowed_in": "Raman", "gruneisen_parameter": 0.22, "slope_cm-1_per_GPa": 4.0, "kinetic_energy_and_motion": "O 100%; bends PO₄ groups"}, {"frequency_cm-1": 504, "symmetry": "Bu", "allowed_in": "infrared", "gruneisen_parameter": -0.02, "slope_cm-1_per_GPa": -0.4, "kinetic_energy_and_motion": "O 68%, P 31%; bends PO₄ groups"}, {"frequency_cm-1": 533, "symmetry": "Ag", "allowed_in": "Raman", "gruneisen_parameter": 0.02, "slope_cm-1_per_GPa": 0.5, "kinetic_energy_and_motion": "O 74%, P 26%; bends PO₄ groups"}, {"frequency_cm-1": 585, "symmetry": "Bg", "allowed_in": "Raman", "gruneisen_parameter": 0.01, "slope_cm-1_per_GPa": 0.2, "kinetic_energy_and_motion": "O 52%, P 48%; bends PO₄ groups"}, {"frequency_cm-1": 606, "symmetry": "Au", "allowed_in": "infrared", "gruneisen_parameter": 0.01, "slope_cm-1_per_GPa": 0.3, "kinetic_energy_and_motion": "O 54%, P 38%; bends PO₄ groups"}, {"frequency_cm-1": 617, "symmetry": "Ag", "allowed_in": "Raman", "gruneisen_parameter": 0.32, "slope_cm-1_per_GPa": 8.1, "kinetic_energy_and_motion": "O 60%, P 40%; bends PO₄ groups"}, {"frequency_cm-1": 630, "symmetry": "Bu", "allowed_in": "infrared", "gruneisen_parameter": 0.24, "slope_cm-1_per_GPa": 6.1, "kinetic_energy_and_motion": "O 51%, P 40%; bends PO₄ groups"}, {"frequency_cm-1": 873, "symmetry": "Bu", "allowed_in": "infrared", "gruneisen_parameter": 0.16, "slope_cm-1_per_GPa": 5.7, "kinetic_energy_and_motion": "O 69%, P 30%; stretches P–O antisymmetrically"}, {"frequency_cm-1": 883, "symmetry": "Au", "allowed_in": "infrared", "gruneisen_parameter": 0.13, "slope_cm-1_per_GPa": 4.8, "kinetic_energy_and_motion": "O 63%, P 36%; stretches P–O antisymmetrically"}, {"frequency_cm-1": 903, "symmetry": "Ag", "allowed_in": "Raman", "gruneisen_parameter": 0.27, "slope_cm-1_per_GPa": 9.9, "kinetic_energy_and_motion": "O 73%, P 27%; stretches P–O antisymmetrically"}, {"frequency_cm-1": 903, "symmetry": "Bg", "allowed_in": "Raman", "gruneisen_parameter": 0.2, "slope_cm-1_per_GPa": 7.4, "kinetic_energy_and_motion": "O 70%, P 30%; stretches P–O antisymmetrically"}, {"frequency_cm-1": 1034, "symmetry": "Bu", "allowed_in": "infrared", "gruneisen_parameter": -0.03, "slope_cm-1_per_GPa": -1.1, "kinetic_energy_and_motion": "O 96%; stretches P–O symmetrically"}, {"frequency_cm-1": 1079, "symmetry": "Ag", "allowed_in": "Raman", "gruneisen_parameter": 0.0, "slope_cm-1_per_GPa": -0.1, "kinetic_energy_and_motion": "O 100%; stretches P–O symmetrically"}, {"frequency_cm-1": 1219, "symmetry": "Bu", "allowed_in": "infrared", "gruneisen_parameter": 0.15, "slope_cm-1_per_GPa": 7.3, "kinetic_energy_and_motion": "O 59%, P 41%; stretches P–O antisymmetrically"}, {"frequency_cm-1": 1281, "symmetry": "Ag", "allowed_in": "Raman", "gruneisen_parameter": 0.12, "slope_cm-1_per_GPa": 6.2, "kinetic_energy_and_motion": "O 57%, P 43%; stretches P–O antisymmetrically"}], "bulk_modulus_GPa": 25, "percent_change_of_axes_for_1_percent_of_volume": {"a": 0.35, "b": 0.03, "c": 0.59}}, "structure": {"cell": {"a": 8.737, "b": 5.26, "c": 8.863, "beta": 93.48}, "sites": [["Cs", "2a", 0, 0, 0], ["Nb", "2c", 0, 0, 0.5], ["P", "4i", 0.3569, 0, 0.6924], ["O", "4i", 0.2114, 0, 0.5811], ["O", "4i", 0.322, 0, 0.8535], ["O", "8j", 0.0482, 0.264, 0.3517]], "relaxed_in": "r²SCAN", "starting_structure": "a measured one from the Crystallography Open Database"}, "ground_state": {"method": "r²SCAN", "program": "dft", "energy_above_hull_meV_per_atom": 0, "magnetic_order": "none"}, "notes_on_the_results": {"notes": ["Its harmonic spectrum, by frozen waves, leaves it unsettled whether any mode is imaginary. The lowest came out at 16i cm⁻¹ at q = (2/3, 0, −1/3)."]}, "run_times": {"this_property": ["r²SCAN relaxation in a fixed cell, 7 runs (12 atoms, 180 k-points): from 8 s (3 steps) to 25 s (7 steps) on 16 vCPUs (AMD EPYC), summing to 1.7 min.", "r²SCAN DFPT Γ-point phonons with their ground state, 3 runs (12 atoms, 50 k-points): 21 to 30 s each on 16 vCPUs (Intel Xeon), summing to 74 s.", "Together these used 47 vCPU-minutes."]}}